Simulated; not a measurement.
{"material": "amorphous SiO₂/largely crystalline HfO₂ with an oxide layer of 75% Gd and 25% In", "family": "dipole layers between amorphous silica and largely crystalline hafnia", "design": {"dopant": "Gd", "codopant": "In", "share": 25}, "added_cations_1e14_per_cm2": {"Gd": 5.44, "In": 1.81}, "method": "Learned potentials made this structure. NEP89 quenched the two films, and PET-MAD relaxed them, and then, with every mass set to 25 u, melted the middle of the stack at 5000 K, held it at 3200 K for 4.5 ps, cooled it to 1400 K in 9 ps and then to 100 K, and relaxed it. r²SCAN in VASP at 420 eV (PAW, Γ point, dipole correction) then relaxed it for up to 12 steps, towards 0.12 eV/Å. Atoms tagged 0 stayed where the potentials put them, and those tagged 2 moved as one body. A threshold shift is the vacuum step of a blank, which is the same stack with a layer of HfO₂, less this stack's. The learned potential is poor for open 4f shells, so it melted Y in place of Gd, and only the DFT relaxation tells the two apart. There Gd is trivalent, with its 4f electrons held in the core, so their levels are left out of the gap. Our DFT code has no PAW file of Eu, Gd or Yb with 4f in the core, so VASP calculated these cells. The undoped ones are our DFT code's.", "check_against_measurements": "This method missed its check: for six elements, differences between mean shifts were 0.32 V off, where 0.25 was allowed and predicting no change gives 0.44. That supports a large change's direction, and not its size. The other quantities are unchecked. Measured with Gd alone, in other stacks: about −0.35 V from a cap of unknown dose, though +0.11 V without the gate's silicon overlayer (Caraveo-Frescas et al., Applied Physics Letters, 2012). No measured shift was compared for In.", "limits": "There is no silicon channel, gate metal or fixed charge, and the layer was put at the interface by hand. The potentials have no explicit long-range electrostatics. PET-MAD's energies favour large dipoles more than r²SCAN's do, so it probably exaggerates differences between layers. The slab's free faces can set its gap. The melt's height is fixed by an assumed volume for each oxide, which the added thickness mostly repeats.", "note": "This is one small glass. Its step scatters from glass to glass by 0.6 to 1.2 V, depending on the layer, so only the mean of many is a prediction. A state's shares are of its weight inside VASP's PAW spheres, and another division would give other shares.", "zero_of_the_shifts": "The blank only adds HfO₂ to HfO₂, which should shift nothing, yet its vacuum step lies 0.26 ± 0.05 V from that of the stack with no layer, for an unknown cause. So the zero of these shifts is unsure by about that much, and those from the blank were mostly more negative than the measured ones.", "threshold_shift_of_all_cells_V": {"mean": -0.324, "standard_error": 0.075, "cells": 127, "mean_from_the_stack_with_no_layer": -0.064}, "r2SCAN": {"vacuum_step_hafnia_less_silica_eV": -1.276, "slab_gap_eV": 3.409, "highest_filled_state_shares": {"O": 0.95, "Si": 0.01, "Hf": 0.02, "In": 0.0, "Gd": 0.03}, "lowest_empty_state_shares": {"O": 0.35, "Si": 0.0, "Hf": 0.22, "In": 0.37, "Gd": 0.06}, "threshold_shift_V": 0.392, "largest_force_left_eV_per_angstrom": 0.205, "dopants": {"Gd": {"effective_coordination_number": 5.38, "oxygen_bond_angstrom": 2.317, "share_of_its_oxygens_on_Si": 0.27, "share_of_its_oxygens_on_Hf": 0.85}, "In": {"effective_coordination_number": 4.88, "oxygen_bond_angstrom": 2.148, "share_of_its_oxygens_on_Si": 0.45, "share_of_its_oxygens_on_Hf": 0.55}}, "Si_O_Si_bridges": 42, "oxygens_on_one_Si": 12, "O_O_bonds": 0}, "structure_from_the_learned_potentials": {"cell_angstrom": [10.5, 10.5, 29.0], "elements": "O Si O O O O Si O O O Si O O Si O O Si Si Si O O Si O O O Si Si O Si O O O Si O O Si Si O O Si O Si O Si O O O O Si Si O O Si O O Si O O Si O O O O O O O Si O O O Si O O O Hf O O O O O Hf O O Hf O O Hf O O O Hf O O O Hf O O O Hf O Hf O O O O O O O O O O O Hf O O Hf Hf Hf O O Hf O O Hf Hf Hf Hf Hf Hf Hf O O O Hf Hf Hf O O O O O O Hf O O O In O Gd O O Gd Gd Gd O O O O O O Gd Gd In O", "tags": "01001000101100110111010010110011010010011000100000010010000101110110111111221222111211221221211221211122211212222211212222212122211111112111121211111111111111111111", "positions_angstrom": [[7.891, 5.193, 6.48], [9.341, 1.944, 10.661], [6.822, 0.282, 8.21], [1.609, 0.13, 8.161], [2.472, 0.47, 10.295], [0.536, 1.276, 6.039], [8.693, 3.921, 7.144], [8.406, 7.182, 8.182], [4.347, 6.19, 10.432], [0.491, 7.145, 8.074], [8.76, 4.692, 10.218], [7.891, 1.917, 9.972], [2.058, 3.404, 5.53], [9.74, 7.282, 9.12], [9.58, 6.085, 10.251], [7.065, 8.972, 10.177], [4.563, 2.6, 8.419], [3.416, 9.571, 10.483], [4.137, 5.655, 11.976], [7.364, 4.718, 10.963], [5.439, 8.671, 7.913], [10.486, 8.464, 11.692], [3.94, 5.146, 5.392], [1.858, 6.798, 5.801], [0.667, 7.104, 12.21], [4.308, 0.776, 6.09], [7.094, 5.475, 12.4], [3.518, 9.337, 12.033], [6.03, 9.64, 9.064], [7.02, 7.79, 6.007], [6.609, 9.47, 12.827], [3.098, 1.752, 12.529], [7.302, 1.797, 8.476], [10.196, 8.512, 10.073], [4.41, 7.724, 5.646], [0.564, 7.515, 6.478], [7.381, 8.593, 11.73], [9.622, 7.086, 5.85], [4.414, 2.258, 5.341], [2.956, 1.937, 10.959], [0.702, 9.654, 12.517], [1.221, 1.483, 8.963], [6.127, 2.892, 8.517], [3.434, 6.524, 6.128], [3.157, 4.357, 12.046], [3.928, 3.719, 7.464], [5.436, 10.142, 5.733], [4.317, 1.161, 7.682], [8.194, 6.815, 6.601], [3.628, 3.622, 5.875], [8.135, 2.38, 7.192], [3.504, 6.774, 12.96], [0.884, 2.815, 6.459], [3.536, 6.479, 7.737], [10.215, 1.246, 9.488], [1.424, 10.497, 6.539], [8.848, 4.271, 8.705], [2.868, 0.084, 5.802], [5.616, 8.594, 6.297], [9.724, 3.567, 10.942], [0.703, 9.109, 6.22], [7.199, 7.029, 11.987], [1.578, 2.622, 10.404], [4.825, 10.177, 9.943], [10.112, 3.799, 6.371], [4.092, 2.528, 9.968], [3.174, 6.667, 9.339], [1.507, 2.741, 7.976], [1.896, 5.771, 9.67], [8.946, 8.875, 12.204], [6.686, 9.273, 14.477], [2.953, 8.284, 9.612], [8.18, 6.695, 17.876], [6.265, 6.082, 19.949], [9.846, 0.73, 22.129], [8.099, 10.113, 21.842], [4.127, 10.091, 17.355], [6.347, 9.791, 23.654], [8.097, 7.39, 21.65], [8.094, 2.14, 21.643], [9.786, 4.665, 14.695], [8.936, 1.61, 14.954], [0.642, 3.275, 15.458], [4.596, 8.644, 23.231], [0.824, 7.157, 17.892], [8.741, 4.28, 16.386], [1.095, 8.646, 23.235], [1.095, 4.867, 21.845], [0.568, 4.01, 18.946], [4.595, 10.114, 21.84], [8.095, 3.391, 23.229], [8.621, 9.245, 18.655], [8.096, 4.865, 21.843], [2.954, 5.912, 19.992], [7.698, 7.657, 19.538], [2.847, 2.099, 23.598], [2.85, 7.35, 23.607], [6.335, 0.885, 19.996], [6.346, 5.979, 22.134], [4.612, 1.971, 18.315], [0.404, 1.367, 16.219], [9.435, 1.697, 17.601], [4.594, 4.866, 21.843], [6.342, 7.351, 23.602], [6.345, 2.099, 23.596], [5.96, 8.704, 19.389], [5.952, 2.868, 15.798], [4.592, 7.391, 21.647], [2.618, 8.189, 15.058], [4.594, 2.14, 21.643], [9.842, 2.098, 23.601], [1.095, 10.115, 21.842], [2.845, 0.73, 22.128], [1.092, 7.393, 21.652], [3.243, 1.504, 15.252], [8.173, 0.686, 18.895], [8.097, 8.643, 23.233], [1.685, 6.653, 13.972], [2.844, 9.792, 23.655], [1.092, 2.142, 21.645], [4.594, 3.391, 23.228], [9.847, 9.79, 23.658], [9.843, 7.348, 23.611], [1.05, 5.94, 19.371], [9.845, 5.981, 22.136], [1.047, 1.996, 19.442], [1.094, 3.393, 23.231], [6.348, 0.728, 22.127], [2.844, 5.981, 22.135], [7.776, 2.445, 16.365], [0.816, 0.784, 14.304], [9.948, 0.949, 20.008], [8.317, 9.418, 14.87], [4.896, 1.231, 16.316], [4.487, 7.238, 19.372], [4.454, 10.496, 19.248], [6.345, 4.539, 23.656], [2.79, 0.962, 20.059], [9.629, 6.089, 20.003], [2.813, 5.309, 14.999], [4.064, 7.042, 17.446], [9.845, 4.538, 23.658], [9.576, 0.123, 13.616], [2.844, 4.539, 23.658], [6.97, 0.806, 17.283], [3.246, 8.807, 19.415], [8.835, 4.736, 18.44], [6.266, 7.797, 14.945], [2.31, 8.791, 17.284], [0.787, 4.685, 13.237], [5.532, 5.212, 12.756], [2.491, 3.312, 14.166], [9.437, 8.13, 16.605], [4.466, 6.762, 15.319], [8.158, 4.971, 13.496], [5.649, 10.405, 14.977], [0.389, 9.713, 16.476], [10.388, 6.523, 15.117], [7.515, 3.182, 18.64], [9.261, 1.272, 12.076], [5.656, 3.077, 19.708], [2.733, 10.297, 13.712], [1.218, 4.688, 11.182], [1.655, 1.334, 17.736]]}, "structure_after_r2SCAN": {"cell_angstrom": [10.5, 10.5, 29.0], "elements": "O Si O O O O Si O O O Si O O Si O O Si Si Si O O Si O O O Si Si O Si O O O Si O O Si Si O O Si O Si O Si O O O O Si Si O O Si O O Si O O Si O O O O O O O Si O O O Si O O O Hf O O O O O Hf O O Hf O O Hf O O O Hf O O O Hf O O O Hf O Hf O O O O O O O O O O O Hf O O Hf Hf Hf O O Hf O O Hf Hf Hf Hf Hf Hf Hf O O O Hf Hf Hf O O O O O O Hf O O O In O Gd O O Gd Gd Gd O O O O O O Gd Gd In O", "tags": "01001000101100110111010010110011010010011000100000010010000101110110111111221222111211221221211221211122211212222211212222212122211111112111121211111111111111111111", "positions_angstrom": [[7.891, 5.193, 6.48], [9.302, 1.943, 10.684], [6.822, 0.282, 8.21], [1.609, 0.13, 8.161], [2.445, 0.645, 10.213], [0.536, 1.276, 6.039], [8.693, 3.921, 7.144], [8.406, 7.182, 8.182], [4.281, 6.326, 10.45], [0.491, 7.145, 8.074], [8.689, 4.691, 10.21], [7.869, 1.92, 9.968], [2.058, 3.404, 5.53], [9.74, 7.282, 9.12], [9.566, 6.066, 10.246], [7.059, 8.968, 10.15], [4.563, 2.6, 8.419], [3.346, 9.676, 10.394], [4.008, 5.755, 11.97], [7.251, 4.771, 10.872], [5.439, 8.671, 7.913], [10.357, 8.527, 11.716], [3.94, 5.146, 5.392], [1.858, 6.798, 5.801], [0.566, 7.164, 12.174], [4.308, 0.776, 6.09], [6.956, 5.494, 12.32], [3.303, 9.434, 11.944], [6.03, 9.64, 9.064], [7.02, 7.79, 6.007], [6.357, 9.474, 12.705], [3.125, 1.842, 12.514], [7.302, 1.797, 8.476], [10.101, 8.54, 10.089], [4.41, 7.724, 5.646], [0.564, 7.515, 6.478], [7.28, 8.613, 11.718], [9.622, 7.086, 5.85], [4.414, 2.258, 5.341], [2.925, 2.115, 10.964], [0.57, 9.686, 12.606], [1.221, 1.483, 8.963], [6.127, 2.892, 8.517], [3.434, 6.524, 6.128], [3.03, 4.452, 12.016], [3.928, 3.719, 7.464], [5.436, 10.142, 5.733], [4.317, 1.161, 7.682], [8.194, 6.815, 6.601], [3.628, 3.622, 5.875], [8.135, 2.38, 7.192], [3.36, 6.859, 12.968], [0.884, 2.815, 6.459], [3.536, 6.479, 7.737], [10.22, 1.275, 9.523], [1.424, 10.497, 6.539], [8.848, 4.271, 8.705], [2.868, 0.084, 5.802], [5.616, 8.594, 6.297], [9.612, 3.572, 10.989], [0.703, 9.109, 6.22], [7.11, 7.053, 11.969], [1.523, 2.76, 10.442], [4.813, 10.201, 9.931], [10.112, 3.799, 6.371], [4.08, 2.626, 9.959], [3.133, 6.754, 9.314], [1.507, 2.741, 7.976], [1.859, 5.874, 9.679], [8.822, 8.906, 12.252], [6.369, 9.428, 14.356], [2.912, 8.389, 9.5], [7.784, 6.866, 17.711], [5.849, 6.32, 19.794], [9.426, 1.011, 21.958], [7.679, 10.395, 21.671], [3.888, 10.261, 17.265], [5.927, 10.073, 23.483], [7.677, 7.671, 21.479], [7.674, 2.421, 21.472], [9.609, 4.795, 14.627], [8.797, 1.829, 14.869], [0.449, 3.524, 15.548], [4.176, 8.925, 23.06], [0.429, 7.475, 17.771], [8.424, 4.472, 16.238], [0.675, 8.927, 23.064], [0.675, 5.148, 21.674], [0.213, 4.221, 18.789], [4.175, 10.396, 21.669], [7.675, 3.672, 23.058], [8.247, 9.444, 18.489], [7.676, 5.146, 21.672], [2.526, 6.221, 19.847], [7.316, 7.857, 19.358], [2.427, 2.38, 23.427], [2.43, 7.631, 23.436], [5.972, 1.128, 19.835], [5.926, 6.26, 21.963], [4.287, 2.181, 18.14], [0.16, 1.597, 16.046], [9.162, 1.882, 17.478], [4.173, 5.148, 21.672], [5.922, 7.632, 23.431], [5.925, 2.38, 23.426], [5.595, 8.938, 19.266], [5.718, 2.938, 15.545], [4.172, 7.672, 21.476], [2.376, 8.331, 15.006], [4.173, 2.421, 21.472], [9.422, 2.379, 23.43], [0.675, 10.396, 21.671], [2.425, 1.011, 21.957], [0.672, 7.674, 21.481], [2.91, 1.649, 15.359], [7.813, 0.884, 18.742], [7.677, 8.924, 23.062], [1.509, 6.779, 13.964], [2.424, 10.073, 23.484], [0.672, 2.424, 21.474], [4.174, 3.672, 23.058], [9.427, 10.071, 23.487], [9.423, 7.629, 23.44], [0.657, 6.194, 19.201], [9.425, 6.262, 21.966], [0.637, 2.141, 19.258], [0.674, 3.674, 23.06], [5.927, 1.009, 21.956], [2.424, 6.262, 21.964], [7.528, 2.629, 16.205], [0.706, 1.251, 14.076], [9.533, 1.166, 19.876], [7.945, 9.746, 14.773], [4.664, 1.36, 16.207], [4.087, 7.534, 19.279], [4.091, 10.754, 19.139], [5.925, 4.82, 23.485], [2.409, 1.285, 19.905], [9.238, 6.344, 19.837], [2.595, 5.446, 14.995], [3.695, 7.283, 17.384], [9.425, 4.82, 23.488], [9.516, 0.206, 13.688], [2.424, 4.82, 23.487], [6.685, 0.985, 17.095], [2.858, 9.11, 19.311], [8.506, 4.921, 18.285], [6.163, 7.951, 14.982], [1.905, 9.149, 17.161], [0.601, 4.791, 13.21], [5.404, 5.269, 12.706], [2.277, 3.402, 14.106], [8.971, 8.282, 16.336], [4.249, 6.959, 15.318], [8.018, 4.972, 13.404], [5.171, 10.453, 14.771], [-0.062, 9.943, 15.804], [10.139, 6.673, 15.006], [7.179, 3.344, 18.442], [9.162, 1.205, 12.062], [5.296, 3.382, 19.539], [2.599, 10.422, 13.684], [1.081, 4.798, 11.151], [1.175, 1.059, 17.691]]}, "run_times": ["melt and quench of 2 cells with the learned potential PET-MAD, 64 runs (164 atoms): 2,525 to 8,018 s each on 4 vCPUs (AMD EPYC, Intel Xeon).", "r²SCAN relaxation in VASP, 128 runs (164 atoms): 1,011 to 12,956 s each on 16 vCPUs (AMD EPYC, Intel Xeon).", "HSE06 single point in VASP, 4 runs (164 atoms): 1,352 to 2,880 s each on 16 vCPUs (AMD EPYC)."]}